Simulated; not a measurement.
{"formula": "TiVN", "space_group": "P4/nmm", "property": "band gap", "method": {"name": "HSE06, without phonons or spin–orbit coupling", "program": "dft", "known_error": "In our tests HSE06 closed several narrow gaps, of up to 0.3 eV, and an optical one of 0.75 eV. A zero can also be false where the real crystal has a lower symmetry."}, "notes": ["The calculation keeps the crystal's symmetry, so it could miss a gap that needs orbitals or charges to order, or atoms to pair."], "values": {"band_gap_eV": 0.0}, "structure": {"origin_choice": 2, "cell": {"a": 3.038, "c": 7.138}, "sites": [["Ti", "2c", 0.25, 0.25, 0.1436], ["V", "2c", 0.25, 0.25, 0.5827], ["N", "2c", 0.25, 0.25, 0.8559]], "relaxed_in": "r²SCAN", "starting_structure": "a calculated one, made by putting other elements into a structure from the Materials Project or the Crystallography Open Database and relaxing it with the learned potential PET-OMat"}, "ground_state": {"method": "r²SCAN", "program": "dft", "energy_above_hull_meV_per_atom": 0, "band_gap_eV": 0.0, "magnetic_order": "none"}, "run_times": {"this_property": ["HSE06 single point with band energies (6 atoms, 324 k-points, bands at 8 k-points): 13 s on 16 vCPUs (AMD EPYC).", "HSE06 single point (6 atoms, 324 k-points): 10 s on 16 vCPUs (AMD EPYC).", "Together these used 6.1 vCPU-minutes."]}}